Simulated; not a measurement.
{"formula": "Pd2GeSi", "space_group": "P2_1/m", "property": "optical response and colour of a metal", "method": {"name": "r²SCAN", "program": "dft", "known_error": "In our tests on 21 metals, its reflectance near 633 nm missed the measured one by 4 percentage points in the median, but by 19 to 28 in copper, TiN and AuAl₂, and in an earlier test by 38 in VN."}, "notes": ["The spectrum is that of independent particles, without local fields or spin–orbit coupling. The free electrons' damping isn't calculated, but taken as 0.1 eV. The transitions between bands are smeared by 0.1 eV, and their lifetimes, which would smooth peaks and dips, are left out.", "A reflectance is a flat surface's at normal incidence, and the colour is that of its mirror reflection in daylight. They and ε are means over polarisations. The film is free-standing and has that mean ε, and the sunlight is AM1.5G. The sphere is far smaller than the wavelength, and a value for a range is a mean over photon energy. The dip is the lowest clear local minimum from 390 to 750 nm, and its place is only rough.", "The lowest plasmon is taken as the first energy at which ε₁ rises through zero with an ε₂ under 2, or under 5 if that zero is sharp. The strongest peak of energy loss can lie far higher. Over 8 eV ε₁ often grazes zero, so the plasmon can be many eV wide, and another zero could have counted. Its energy hasn't been tested against measurement."], "values": {"unscreened_plasma_energy_of_free_electrons_eV": 5.24, "least_unscreened_plasma_energy_over_polarisations_eV": 4.74, "polarisation_of_plasmon_and_onset": "in the direction in which the crystal conducts best", "lowest_plasmon_eV": 18.39, "interband_onset_eV": null, "reflectance_percent": {"450 nm": 53, "550 nm": 52, "633 nm": 50, "650 nm": 50}, "permittivity_at_633_nm": {"ε1": 3.9, "ε2": 19}, "dip_in_reflectance": {"wavelength_nm": 720, "reflectance_percent": 50}, "interband_ε2": {"0.5 eV": 46, "0.75 eV": 26, "1 eV": 22, "1.25 eV": 19, "1.5 eV": 18, "2 eV": 19, "3 eV": 14, "5 eV": 9.0}, "colour_CIELAB": {"L*": 77, "a*": -1, "b*": -2, "C*": 2}, "sunlight_absorbed_by_an_opaque_piece_percent": 43, "daylight_through_a_10_nm_film_percent": 22, "width_of_hyperbolic_range_eV": 0.0, "absorption_of_a_small_sphere_in_water_um2_per_um3": {"400 to 700 nm": 14, "700 to 1350 nm": 6.8}, "mean_interband_ε2_from_800_to_2500_nm": 24}, "structure": {"cell": {"a": 5.667, "b": 3.506, "c": 6.228, "beta": 90.1}, "sites": [["Pd", "2e", 0.001, 0.25, 0.2038], ["Pd", "2e", 0.4933, 0.25, 0.3187], ["Ge", "2e", 0.3185, 0.25, 0.9227], ["Si", "2e", 0.8178, 0.25, 0.5723]], "relaxed_in": "r²SCAN", "starting_structure": "a calculated one from the Open Quantum Materials Database"}, "ground_state": {"method": "r²SCAN", "program": "dft", "energy_above_hull_meV_per_atom": 48, "magnetic_order": "none"}, "notes_on_the_results": {"notes": ["The free electrons' plasma energy is 5.24 eV (5.7 at 5° from a, 5.3 along b and 4.7 nearly perpendicular to the ab plane). The plasmon is given for light polarised in the direction in which the crystal conducts best. That polarisation's ε₁ first rises through zero at 1.50 eV, but with an ε₂ of 16 that is too damped to count as a plasmon. The lowest zero that is sharp, or has little loss, is the plasmon at 18.39 eV.", "For light polarised in the direction in which the crystal conducts best, the ε₂ of the transitions between bands is already over 1 at 0.3 eV, the lowest energy that is looked at, so no onset is given. A clear window, in which it stays under 1 just above the plasmon, is looked for only where the plasmon lies under 5 eV.", "At 633 nm, depending on the polarisation, the reflectance runs from 47 to 54%, a contrast of 7 points.", "The absorption of a small sphere of it in water has no strong, clear peak between 0.5 and 5 eV, but rises to 56 μm² per μm³ by 5 eV. The sphere's plasmon needs ε₁ near −3.5 and a small ε₂.", "From 3.24 eV to 4.45 eV, ε₁ is negative for one polarisation and positive for another, and that is the widest of several such stretches. But to count as hyperbolic it has to be larger in size than ε₂ in both, and no such range is 0.05 eV wide. Within that stretch it comes nearest at 3.89 eV, where ε is −2.5 + 9.0i along b and 3.0 + 11i nearly perpendicular to the ab plane."]}, "run_times": {"this_property": ["r²SCAN single point with independent-particle optics (8 atoms, 450 k-points, 225-point k-mesh for the optics, 114 bands, k·p interpolation between the k-points): 82 s on 4 vCPUs (AMD EPYC)."]}}